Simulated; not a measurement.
{"formula": "Ba2CrSnO6", "space_group": "I4/mmm", "property": "magnetocrystalline anisotropy and orbital moments", "method": {"name": "r²SCAN with spin–orbit coupling, in the projected form, by second variation", "program": "dft", "known_error": "Our tests hardly cover such a crystal, and so don't give its error. r²SCAN has no unique form for spins that can tilt. On 60 random magnets with small cells, in the DFT code but with older PAW data and coarser k-meshes, the spin–orbit part in its multicollinear form, which we trust less, differed from the projected form's by a median of 21%, and had the other sign for 6. In the projected form, second variation came within 10% of self-consistent runs for 56 of the 58 of those that had both."}, "notes": ["These values belong to the calculated collinear order, which may well not be the real one, and another order would have others.", "An element's sites are numbered as they come in the structure.", "The remaining notes are on the crystal's structure and ground state.", "r²SCAN+U can choose the wrong magnetic order, or give one to a crystal that really has none.", "With a U, an order of the d orbitals can distort a crystal far more than it really does."], "caution": "Some of these results are doubtful; see the notes after them.", "structure": {"cell": {"a": 5.667, "c": 8.144}, "sites": [["Ba", "4d", 0, 0.5, 0.25], ["Cr", "2a", 0, 0, 0], ["Sn", "2b", 0, 0, 0.5], ["O", "4e", 0, 0, 0.2486], ["O", "8h", 0.2392, 0.2392, 0]], "relaxed_in": "r²SCAN+U (U = 1 eV on Cr)", "starting_structure": "a calculated one from the Alexandria database"}, "values": {"anisotropy_constant_MJ_per_m3": -0.19, "anisotropy_energy_meV_per_magnetic_atom": -0.16, "easy_plane_at_right_angles_to": "[0 0.02 1]", "direction_is_clear_of_the_known_error": null, "orbital_moments_μB": {"spins along [0 0.02 1]": {"Cr": -0.004}, "spins along [0.01 1 −0.01]": {"Cr": -0.037}}}, "ground_state": {"method": "r²SCAN+U", "program": "dft", "energy_above_hull_meV_per_atom": 78, "magnetic_order": "antiferromagnetic"}, "notes_on_the_results": {"notes": ["In the calculated order, spins are opposed in 1/4 of the Cr–Cr pairs at 5.67 Å and in 3/4 at 5.71 Å. The real crystal's pattern can be another.", "These values may be far off, even in sign, since it is an insulator whose Cr has 2 of one spin's d orbitals, and none of the other's, over 80% full.", "Spin–orbit coupling is added to the collinear state by second variation. In r²SCAN the spin moments within atomic spheres are Cr ±1.67, O1 ±0.03 μB. This calculation leaves out the U, so its moments and gap differ from the ground state's. Without spin–orbit coupling, and on a rough k-mesh, the gap is about 0.5 eV.", "The spins come out lying in the plane at right angles to [0 0.02 1]. Along [0 0.02 1] they cost 0.157 meV per magnetic atom more, so K = −0.192 MJ/m³. In our tests on insulators semilocal functionals have missed by as much as this K, so which direction is easiest is in some doubt.", "In meV per magnetic atom, the energy along [0.01 1 −0.01] less that along [0 0.02 1] is made of −0.159 from spin–orbit coupling in second variation and +0.002 from the dipolar fields between the atoms (without a sample's shape). Half the change in each element's spin–orbit energy is Ba +0.085, Cr −0.228, Sn −0.008, O −0.012. That splits what two elements cause together equally between them, and would add up to the first part if second order were exact.", "Orbital moments are means over a site's atoms, projected on orthogonalised (Löwdin) atomic orbitals, in second variation, and positive where parallel to the atom's spin.", "The dipolar part is summed over the spin density of the run without spin–orbit coupling. It leaves out each atom's field on itself, taking an atom to be all the points that lie nearest to it. With touching spheres as the atoms, it would be +0.004 meV per magnetic atom, in place of +0.002.", "In its projected form, r²SCAN sees the spin density only along the direction that is being tested, so a tilt of the spins away from that direction has no exchange field.", "The finest k-mesh has 320 points, with a smearing of 0.05 eV. The directions are compared by their free energies at that smearing. The PAW data and the cutoff, of 594 eV, are the defaults of the DFT code.", "The anisotropy is for 0 K, and includes the dipolar energy. We haven't tested the orbital moments against measurements. The anisotropy belongs to the distorted crystal, and can be quite different in space group Fm-3m, with which the relaxation began.", "The remaining notes are on the crystal's structure and ground state.", "The crystal's structure is within 0.1 Å of space group Fm-3m.", "The crystal's relaxation began in space group Fm-3m with 10 atoms in the primitive cell, and didn't keep that symmetry.", "In our tests on oxides of tetravalent or pentavalent Cr, so narrow a gap in r²SCAN with a U was typically a quarter of HSE06's. So it may be several times too narrow, though the only one that we could set against measurement was too wide."]}, "run_times": {"this_property": ["r²SCAN single point (40 atoms, 40 k-points, spin-polarised): 91 s on 8 vCPUs (Intel Xeon).", "NumPy and SciPy, dipolar sum over the spin density: 32 s on 8 vCPUs (Intel Xeon).", "r²SCAN single point with force-theorem magnetic anisotropy, continued from the converged state, 2 runs (40 atoms, 40 k-points, spin-polarised): 5.9 min and 27 min (320-point k-mesh for the non-self-consistent bands) on 8 vCPUs (Intel Xeon).", "Together these used 4.6 vCPU-hours."]}}